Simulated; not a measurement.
{"formula": "NiV2Se4", "space_group": "C2/m", "property": "relaxed structure and formation energy", "method": {"name": "r²SCAN", "program": "dft", "known_error": "On magnetic metals in our tests, it missed measured formation enthalpies by 0.08 eV per atom and volumes by 2% on average. Its competing phases and elements may have used any of our builds. Put on one zero, their energies agreed within 0.13 meV per atom in nine of ten, but about one magnetic run in fifty ended in another state."}, "notes": ["A learned potential took the relaxation's first steps, and DFT finished it. No distortion of lower symmetry was looked for, except any that an order of spins or orbitals brings, so the crystal may be unstable against one.", "The hull is built from a list of measured and predicted phases of these elements, in the same method. Most of those were relaxed by a learned potential and then loosely by DFT, which in a few left the potential's cell as it was.", "In our tests the cohesive energies of 22 transition metals missed by 0.4 eV per atom on average, and a compound carries its elements' errors in proportion.", "A label such as Se1 counts that element's sites, in the structure's order.", "The formation energy is relative to ferromagnetic fcc Ni, bcc V and trigonal Se.", "r²SCAN can give a metal moments that are too large, or that the real one lacks, and can choose the wrong order."], "caution": "Some of these results are doubtful; see the notes after them.", "values": {"formation_energy_eV_per_atom": -0.806, "energy_above_hull_meV_per_atom": 15, "cohesive_energy_eV_per_atom": 4.25, "band_gap_eV": 0.0, "states_at_fermi_level_per_eV_per_atom": 0.08, "unenhanced_sommerfeld_coefficient_mJ_per_K2_per_mol_of_atoms": 0.19, "density_g_per_cm3": 6.02, "volume_Å3_per_atom": 18.76, "magnetic_order": "antiferromagnetic", "kind_of_order_is_decided_in_this_method": true, "net_moment_μB_per_formula_unit": 0.0, "dimensions_of_bonding": 3, "is_polar": false, "nearest_neighbours_Å": {"V–Se": 2.46, "Ni–Se": 2.5}, "neighbours": {"Ni": "6 Se (2 at 2.50 and 4 at 2.57 Å) and 2 V at 3.03 Å [NiSe₆ octahedron]", "V": "6 Se (1 at 2.46, 2 at 2.50 and 3 at 2.64 Å), 1 Ni at 3.03 Å and 2 V at 3.17 Å [VSe₆ octahedron, angles 80 to 101°]", "Se1": "3 V (1 at 2.46 and 2 at 2.50 Å) and 1 Ni at 2.50 Å", "Se2": "2 Ni at 2.57 Å and 3 V at 2.64 Å"}, "shortest_distances_of_other_pairs_Å": {"Ni–Ni": 3.64}, "lowest_mixture_of_other_formulas": [{"formula": "V3Se4", "space_group": "C2/m", "share_of_atoms": 0.667, "formation_energy_eV_per_atom": -1.047, "structure_is_from": "the Materials Project"}, {"formula": "Ni3Se4", "space_group": "Fd-3m", "share_of_atoms": 0.333, "formation_energy_eV_per_atom": -0.368, "structure_is_from": "the Materials Project"}], "energy_above_that_mixture_meV_per_atom": 15}, "measured": ["Measured at an unlisted temperature: a = 12.939 Å, b = 3.437 Å, c = 6.142 Å and β = 116.80° (Bouchard et al., Inorganic Chemistry 5, 977, 1966; COD 4344328). The relaxed volume is 7.8% larger. In the measured cell, the relaxed fractional coordinates put every atom within 0.06 Å of its measured place.", "Measured: volume 17.41 Å³/atom (diffraction)."], "structure": {"cell": {"a": 13.004, "b": 3.636, "c": 6.201, "beta": 116.37}, "sites": [["Ni", "2a", 0, 0, 0], ["V", "4i", 0.2586, 0, 0.2992], ["Se", "4i", 0.112, 0, 0.4473], ["Se", "4i", 0.3646, 0, 0.021]], "relaxed_in": "r²SCAN", "before_relaxation": {"source": "a measured one from the Crystallography Open Database", "space_group": "C2/m", "cell": {"a": 12.939, "b": 3.437, "c": 6.142, "beta": 116.8}, "sites": [["Ni", "2a", 0, 0, 0], ["V", "4i", 0.2592, 0, 0.3049], ["Se", "4i", 0.1108, 0, 0.4488], ["Se", "4i", 0.3625, 0, 0.027]]}}, "notes_on_the_results": {"notes": ["The states at the Fermi level are averaged over about 0.1 eV. Its bands overlap so little that this average may be what gives it most of them, so they and the Sommerfeld coefficient are only rough.", "Its volume ends 8% larger than in the measured structure from which it began, which is beyond the usual error.", "Through its 6 Se, Ni shares faces with 2 V, edges with 2 Ni, and corners with 12 V. Through its 6 Se, V shares a face with 1 Ni, edges with 6 V, and corners with 6 Ni.", "Learned potentials relaxed some other structures of this formula and put them higher, and DFT didn't calculate them, so one may still be lower.", "The relaxed crystal is itself among the listed phases, one from the Materials Project, and the Materials Project or the COD lists a sample in its space group.", "In its magnetic order, a distortion shifts atoms by up to 0.02 Å, which is averaged out in the structure that is given. Before that averaging, half of V has 6 Se at 2.47 to 2.65 Å and half has 6 Se at 2.44 to 2.66 Å; Ni has 6 Se at 2.48 to 2.59 Å.", "Any gap is under 0.05 eV, as the valence and conduction bands touch or nearly do.", "Its bands, in r²SCAN, touch or overlap only slightly, and that functional can close a real gap."]}, "run_times": {"relaxation_and_ground_state": ["r²SCAN single point, 2 runs (7 atoms): 12 s (384 k-points, light settings) and 18 s (80 k-points, spin-polarised) on 4 vCPUs (AMD EPYC).", "r²SCAN single point, 21 runs (spin-polarised): from 9 s (7 atoms, 432 k-points, light settings) to 32 s (14 atoms, 324 k-points) on 16 vCPUs (AMD EPYC), summing to 5.9 min.", "r²SCAN relaxation, 8 runs (spin-polarised): from 17 s (7 atoms, 288 k-points, 2 steps) to 59 s (14 atoms, 150 k-points, 6 steps) on 16 vCPUs (AMD EPYC), summing to 4.2 min.", "r²SCAN single point with band energies, 3 runs (14 atoms, 324 k-points, spin-polarised): from 45 s (bands at 27 k-points) to 3.5 min (bands at 262 k-points) on 16 vCPUs (AMD EPYC), summing to 5.8 min.", "Together these used 4.3 vCPU-hours."]}}